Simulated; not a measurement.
{"material": "amorphous Sb₃₁Ge₁₁S₃₃Se₂₅", "nominal_atomic_percent": {"Ge": 11.0, "S": 33.0, "Sb": 31.0, "Se": 25.0}, "how_its_cells_were_made": "A learned potential (a NEP) cooled 6 melts of about 100 atoms (starting temperature 1200 K) at 0.7 K/ps, under 0.3 GPa, and another, PET-MAD, annealed them. VASP, in r²SCAN+rVV10 without spin, then relaxed each glass's atoms and volume at 0 K. The melts were cooled under a load, which was chosen to bring six trial glasses near their measured densities. So fast a quench leaves more disorder than a real glass has, and the composition may really crystallise or unmix.", "cell": "Number 6 of 6. One cell's values scatter about the glass's.", "atoms_in_the_cell": {"Ge": 11, "S": 34, "Sb": 32, "Se": 26}, "structure": {"method": "A learned potential's quench, last relaxed in r²SCAN+rVV10 by our DFT code.", "cubic_cell_side_angstrom": 14.48, "positions_angstrom": {"Ge": [[3.6, 11.64, 0.5], [0.71, 12.11, 6.85], [8.72, 0.12, 7.55], [0.47, 4.31, 5.67], [10.19, 7.06, 8.36], [11.56, 5.45, 5.47], [9.0, 5.76, 0.09], [12.95, 13.49, 11.67], [9.06, 3.77, 7.64], [2.84, 10.85, 6.71], [2.78, 5.31, 2.91]], "S": [[5.46, 2.7, 12.42], [0.68, 7.84, 13.33], [3.86, 13.2, 2.01], [7.21, 10.37, 3.24], [2.48, 1.09, 14.04], [5.34, 5.92, 10.5], [4.89, 5.95, 2.56], [3.66, 9.09, 11.33], [6.88, 9.65, 6.61], [9.8, 11.28, 5.94], [12.71, 8.66, 2.94], [8.06, 5.43, 12.56], [12.42, 8.47, 11.94], [14.16, 0.76, 11.07], [9.12, 5.32, 9.29], [6.23, 13.52, 13.28], [1.34, 6.81, 2.08], [7.89, 7.66, 0.61], [12.46, 13.95, 13.82], [2.79, 12.22, 13.04], [6.89, 9.04, 11.8], [0.68, 9.07, 9.45], [13.71, 11.41, 11.8], [5.44, 3.04, 8.02], [13.68, 6.16, 5.74], [3.59, 1.83, 4.97], [10.99, 5.16, 3.36], [0.4, 12.94, 8.85], [12.36, 6.9, 8.87], [4.06, 11.39, 8.53], [9.05, 1.89, 8.97], [2.07, 3.58, 1.81], [13.97, 12.2, 3.02], [0.85, 3.17, 7.56]], "Sb": [[6.68, 8.32, 4.56], [2.2, 1.15, 6.89], [3.79, 8.77, 4.3], [9.69, 14.28, 0.59], [2.67, 7.85, 0.25], [6.75, 3.93, 6.14], [6.17, 6.66, 13.6], [0.41, 5.4, 13.7], [5.45, 8.33, 9.89], [2.39, 1.33, 2.89], [8.68, 11.64, 0.09], [12.02, 1.58, 9.83], [9.36, 8.73, 11.82], [4.27, 5.21, 8.4], [14.43, 10.01, 4.03], [11.56, 6.13, 11.68], [4.92, 13.67, 8.08], [5.71, 4.27, 0.84], [3.05, 2.49, 12.13], [7.39, 11.66, 5.32], [13.1, 1.89, 13.75], [12.16, 9.69, 0.78], [14.35, 11.69, 0.67], [4.55, 0.89, 0.96], [4.95, 11.34, 12.06], [6.45, 0.56, 11.44], [10.94, 13.3, 6.59], [10.86, 2.85, 12.22], [13.09, 4.3, 2.37], [1.38, 11.21, 10.4], [12.7, 9.3, 9.62], [8.99, 1.52, 3.87]], "Se": [[4.05, 14.32, 10.41], [5.38, 10.24, 14.42], [10.63, 11.44, 1.88], [8.16, 4.08, 1.59], [0.62, 14.1, 5.5], [7.36, 12.98, 8.74], [2.83, 5.07, 12.89], [3.93, 11.36, 4.69], [9.34, 9.1, 9.21], [11.81, 2.2, 1.54], [13.78, 4.79, 11.4], [6.05, 6.36, 6.93], [13.89, 2.74, 4.32], [7.29, 0.97, 5.82], [11.23, 3.45, 6.7], [2.72, 8.49, 6.68], [13.28, 10.82, 6.26], [7.66, 14.4, 2.32], [11.1, 0.16, 4.4], [11.35, 6.08, 14.41], [9.93, 11.24, 12.3], [2.62, 5.28, 5.27], [11.03, 13.71, 10.32], [1.97, 10.15, 1.5], [8.9, 1.4, 13.07], [10.0, 7.16, 6.01]]}}, "density": {"method": "The volume that VASP's r²SCAN+rVV10 gave after the learned potential's quench.", "known_error": "It was about 4% under the measured density in 32 chalcogenide glasses and films.", "g_per_cm3": 4.29}, "thermal_conductivity": {"method": "Calculated by the harmonic theory of Allen and Feldman, in r²SCAN+rVV10 without spin, by our plane-wave PAW DFT code. That relaxed the cell's atoms again at its volume, to 0.003 eV/Å, and found its force constants by perturbation theory, at 300 eV and Γ. They were interpolated to 4×4×4 wavevectors, with the long-ranged forces of the Born charges. A mode's diffusivity sums its couplings to the others by the heat flux, and we gave that sum's delta function a Gaussian's standard deviation of 0.44 meV, which is four spacings of the lower half of the modes. The modes have Bose–Einstein statistics, and the structure is frozen at every temperature. Anharmonicity, the long free paths of sound waves, any electrons' heat and a film's interfaces are left out.", "known_error": "It usually reads low, and it failed its check on changes. For about 35 chalcogenide glasses and films at room temperature, it gave a median of about 0.75 of the measured value, and 0.6 to 1.15 for eight in ten. Most bulk selenides read about 0.7, as did Ge₂Sb₂Te₅, the best-measured film, while one laboratory's films and two Te-rich glasses mostly read high. It followed the changes among bulk Ge–Ga–Se glasses, but among like tellurides it did worse than assuming none. Other temperatures are unchecked, and many such glasses soften or crystallise below 600 K.", "at_300_k_w_per_m_k": 0.155, "along_x_y_and_z_at_300_k_w_per_m_k": [0.15, 0.169, 0.147], "by_temperature_w_per_m_k": {"100 K": 0.136, "150 K": 0.146, "200 K": 0.151, "250 K": 0.154, "300 K": 0.155, "400 K": 0.157, "500 K": 0.157, "600 K": 0.158}}, "dielectric_response": {"method": "Perturbation theory in r²SCAN+rVV10 by our DFT code, on one shifted k-point, with the ions' part from the harmonic modes at Γ. One soft mode can dominate that part in a cell.", "known_error": "These weren't checked against measurements, and defect levels in a quenched cell's gap can inflate them. In 99 chalcogenide cells the electronic constant was a median 6% above that of a method in VASP, and the static one 9%.", "electronic_dielectric_constant": 7.98, "static_dielectric_constant": 14.9, "mean_born_charges_e": {"Ge": 2.53, "S": -1.92, "Sb": 2.5, "Se": -1.64}}, "run_times": ["r²SCAN+rVV10 relaxation, perturbation theory with a field and Allen–Feldman sums in our DFT code (103 atoms): 807 s on 16 vCPUs (AMD EPYC)."]}